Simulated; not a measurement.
{"material": "amorphous SiO₂/largely crystalline HfO₂ with an oxide layer of 75% Li and 25% Pb", "family": "dipole layers between amorphous silica and largely crystalline hafnia", "design": {"dopant": "Li", "codopant": "Pb", "share": 25}, "added_cations_1e14_per_cm2": {"Li": 5.44, "Pb": 1.81}, "method": "Learned potentials made this structure. NEP89 quenched the two films, and PET-MAD relaxed them, and then, with every mass set to 25 u, melted the middle of the stack at 5000 K, held it at 3200 K for 4.5 ps, cooled it to 1400 K in 9 ps and then to 100 K, and relaxed it. r²SCAN at 500 eV (PAW, Γ point, dipole correction) then relaxed it for up to 12 steps, towards 0.12 eV/Å. Atoms tagged 0 stayed where the potentials put them, and those tagged 2 moved as one body. The undoped stacks' and crystalline oxides' values were calculated beforehand in the DFT code, with the same PAW files. A threshold shift is the vacuum step of a blank, which is the same stack with a layer of HfO₂, less this stack's.", "check_against_measurements": "This method missed its check: for six elements, differences between mean shifts were 0.32 V off, where 0.25 was allowed and predicting no change gives 0.44. That supports a large change's direction, and not its size. The other quantities are unchecked. No measured shift was compared for Li. No measured shift was compared for Pb.", "limits": "There is no silicon channel, gate metal or fixed charge, and the layer was put at the interface by hand. The potentials have no explicit long-range electrostatics. PET-MAD's energies favour large dipoles more than r²SCAN's do, so it probably exaggerates differences between layers. The slab's free faces can set its gap. The melt's height is fixed by an assumed volume for each oxide, which the added thickness mostly repeats.", "note": "This is one small glass. Its step scatters from glass to glass by 0.6 to 1.2 V, depending on the layer, so only the mean of many is a prediction. A state's shares are as the DFT code divides it among the atoms, and another division would give other shares.", "zero_of_the_shifts": "The blank only adds HfO₂ to HfO₂, which should shift nothing, yet its vacuum step lies 0.26 ± 0.05 V from that of the stack with no layer, for an unknown cause. So the zero of these shifts is unsure by about that much, and those from the blank were mostly more negative than the measured ones.", "threshold_shift_of_all_cells_V": {"mean": -0.996, "standard_error": 0.079, "cells": 126, "mean_from_the_stack_with_no_layer": -0.726}, "r2SCAN": {"vacuum_step_hafnia_less_silica_eV": -1.258, "slab_gap_eV": 3.416, "highest_filled_state_shares": {"Si": 0.04, "O": 0.93, "Hf": 0.01, "Pb": 0.0, "Li": 0.02}, "lowest_empty_state_shares": {"Si": 0.0, "O": 0.39, "Hf": 0.61, "Pb": 0.0, "Li": 0.0}, "threshold_shift_V": -0.135, "largest_force_left_eV_per_angstrom": 0.282, "dopants": {"Li": {"effective_coordination_number": 3.18, "oxygen_bond_angstrom": 1.96, "share_of_its_oxygens_on_Si": 0.32, "share_of_its_oxygens_on_Hf": 0.79}, "Pb": {"effective_coordination_number": 3.52, "oxygen_bond_angstrom": 2.321, "share_of_its_oxygens_on_Si": 0.62, "share_of_its_oxygens_on_Hf": 0.5}}, "Si_O_Si_bridges": 44, "oxygens_on_one_Si": 8, "O_O_bonds": 0}, "structure_from_the_learned_potentials": {"cell_angstrom": [10.5, 10.5, 28.0], "elements": "Si O O O O O O O O O Si Si O Si O O O O O Si O O Si Si Si O O Si O O O O O Si Si Si Si O O O Si O Si O O Si O Si O O O O O O O Si Si O O Si O Si Si O O Si O O O O O Si Hf Hf O Hf Hf O O O Hf O Hf O O O O O O O O O O O Hf Hf O O O O O O O O O O O Hf O O O Hf O Hf Hf O Hf O O Hf O Hf Hf O O Hf O O Hf O O Hf Hf O Hf O O O Hf O Hf O O Hf Pb O Li Li Pb Li O Li O Li Li O O", "tags": "0100100000001111101000011001101000111101010101101010101100100110000111101112121222122222222111221122211212211212121112121222111221112121111212211111111111111", "positions_angstrom": [[1.001, 0.464, 6.256], [0.752, 9.17, 9.767], [0.733, 9.462, 5.629], [10.414, 1.648, 5.914], [2.747, 7.761, 10.599], [9.079, 9.995, 8.593], [3.467, 5.588, 7.468], [7.79, 6.24, 5.268], [2.524, 7.428, 5.643], [0.857, 7.606, 7.581], [3.625, 1.691, 6.72], [9.263, 5.832, 5.851], [9.533, 2.819, 11.979], [3.606, 9.062, 11.156], [6.668, 3.333, 11.956], [8.989, 5.781, 13.377], [6.932, 6.989, 12.313], [1.061, 4.887, 7.818], [0.246, 0.324, 12.673], [0.24, 6.236, 8.211], [2.949, 3.075, 7.206], [9.174, 3.035, 7.948], [0.988, 7.881, 5.978], [7.894, 6.83, 13.739], [2.488, 3.818, 11.297], [4.939, 6.402, 5.32], [7.831, 2.153, 5.89], [0.206, 1.647, 11.677], [0.377, 6.536, 9.811], [4.55, 7.909, 7.4], [5.043, 1.93, 10.127], [6.599, 3.22, 7.948], [0.977, 0.293, 7.862], [2.572, 4.368, 8.081], [8.139, 3.192, 11.233], [0.052, 10.432, 9.116], [1.095, 7.818, 10.527], [7.29, 9.073, 10.519], [10.41, 6.859, 5.258], [4.98, 8.5, 11.884], [3.802, 6.824, 6.435], [7.859, 2.135, 10.017], [9.294, 2.764, 6.324], [8.204, 4.474, 10.112], [5.089, 1.95, 6.052], [6.312, 7.851, 11.119], [2.694, 4.069, 9.673], [7.906, 3.385, 8.925], [1.591, 2.5, 11.627], [3.947, 0.714, 7.953], [5.334, 1.273, 12.701], [9.305, 6.053, 7.475], [10.463, 1.135, 10.16], [6.349, 5.993, 7.43], [1.96, 5.108, 12.102], [5.23, 2.475, 11.65], [7.565, 9.588, 8.924], [6.233, 4.165, 5.493], [0.532, 8.065, 12.025], [6.339, 5.727, 5.823], [6.504, 0.295, 8.698], [4.975, 0.618, 9.182], [1.34, 9.205, 12.963], [2.498, 0.951, 5.808], [7.126, 8.416, 7.905], [6.422, 2.822, 6.361], [9.533, 4.225, 5.598], [8.223, 8.422, 14.087], [5.782, 7.116, 9.754], [4.016, 3.529, 11.881], [4.294, 9.909, 9.987], [5.906, 7.376, 8.135], [0.325, 0.398, 17.22], [6.933, 0.301, 17.358], [9.981, 1.102, 15.569], [8.885, 7.081, 22.313], [5.477, 8.184, 18.537], [1.882, 8.336, 20.729], [3.628, 9.09, 19.005], [1.885, 0.361, 20.924], [3.634, 9.748, 21.212], [5.384, 8.336, 20.731], [0.146, 5.439, 17.297], [0.138, 5.932, 22.737], [3.634, 3.125, 22.684], [8.885, 5.609, 20.927], [0.134, 8.371, 22.686], [5.383, 3.085, 20.727], [7.13, 3.124, 22.683], [7.134, 8.374, 22.688], [3.636, 0.685, 22.737], [2.504, 8.041, 13.619], [3.646, 3.942, 18.859], [0.564, 9.185, 14.425], [3.635, 4.496, 21.212], [0.134, 9.746, 21.215], [10.305, 2.065, 18.156], [0.272, 4.43, 19.116], [0.135, 3.123, 22.682], [7.134, 0.684, 22.742], [1.885, 3.086, 20.728], [7.085, 9.552, 19.111], [5.178, 1.161, 18.025], [3.635, 5.934, 22.74], [5.025, 6.432, 17.748], [8.884, 8.336, 20.731], [5.386, 0.36, 20.923], [1.801, 7.648, 15.47], [1.75, 4.124, 16.943], [5.383, 5.61, 20.924], [10.395, 7.125, 18.422], [7.134, 9.747, 21.217], [8.843, 4.683, 16.878], [1.886, 7.081, 22.311], [5.637, 3.024, 18.512], [6.98, 6.406, 15.116], [9.13, 10.268, 14.275], [8.884, 0.36, 20.928], [5.577, 9.219, 16.911], [5.385, 1.832, 22.311], [1.65, 9.17, 16.871], [8.884, 1.832, 22.312], [5.384, 7.082, 22.313], [7.133, 5.935, 22.737], [2.156, 1.202, 17.723], [6.999, 5.514, 16.993], [8.085, 0.816, 13.006], [0.135, 0.684, 22.738], [1.886, 1.833, 22.311], [0.222, 9.621, 19.095], [0.33, 6.454, 15.579], [1.762, 8.247, 18.657], [7.133, 4.497, 21.212], [8.927, 9.822, 17.247], [0.136, 4.497, 21.212], [5.407, 4.109, 16.754], [7.462, 2.195, 17.702], [7.447, 7.196, 18.035], [8.898, 8.435, 18.646], [1.887, 5.611, 20.921], [1.648, 2.918, 18.588], [3.63, 8.375, 22.683], [8.884, 3.086, 20.729], [3.6, 5.177, 17.008], [6.783, 2.11, 14.283], [2.262, 6.653, 17.586], [6.654, 8.669, 15.334], [9.094, 2.613, 16.628], [3.818, 6.168, 13.046], [0.165, 5.73, 12.776], [2.562, 9.924, 12.045], [8.802, 3.199, 18.851], [3.268, 6.102, 15.266], [3.696, 0.121, 17.672], [6.716, 0.023, 12.087], [6.996, 4.467, 19.02], [7.262, 0.165, 15.392]]}, "structure_after_r2SCAN": {"cell_angstrom": [10.5, 10.5, 28.0], "elements": "Si O O O O O O O O O Si Si O Si O O O O O Si O O Si Si Si O O Si O O O O O Si Si Si Si O O O Si O Si O O Si O Si O O O O O O O Si Si O O Si O Si Si O O Si O O O O O Si Hf Hf O Hf Hf O O O Hf O Hf O O O O O O O O O O O Hf Hf O O O O O O O O O O O Hf O O O Hf O Hf Hf O Hf O O Hf O Hf Hf O O Hf O O Hf O O Hf Hf O Hf O O O Hf O Hf O O Hf Pb O Li Li Pb Li O Li O Li Li O O", "tags": "0100100000001111101000011001101000111101010101101010101100100110000111101112121222122222222111221122211212211212121112121222111221112121111212211111111111111", "positions_angstrom": [[1.001, 0.464, 6.256], [0.659, 9.196, 9.874], [0.733, 9.462, 5.629], [10.414, 1.648, 5.914], [2.784, 7.809, 10.414], [9.079, 9.995, 8.593], [3.467, 5.588, 7.468], [7.79, 6.24, 5.268], [2.524, 7.428, 5.643], [0.857, 7.606, 7.581], [3.625, 1.691, 6.72], [9.263, 5.832, 5.851], [9.517, 2.955, 11.946], [3.678, 9.011, 11.096], [6.643, 3.413, 11.962], [9.119, 5.693, 13.196], [7.054, 7.02, 12.306], [1.061, 4.887, 7.818], [0.193, 0.543, 12.668], [0.24, 6.236, 8.211], [2.949, 3.075, 7.206], [9.174, 3.035, 7.948], [0.988, 7.881, 5.978], [8.116, 6.799, 13.652], [2.53, 3.847, 11.283], [4.939, 6.402, 5.32], [7.831, 2.153, 5.89], [0.161, 1.77, 11.637], [0.38, 6.54, 9.799], [4.55, 7.909, 7.4], [5.048, 2.034, 10.019], [6.599, 3.22, 7.948], [0.977, 0.293, 7.862], [2.572, 4.368, 8.081], [8.121, 3.334, 11.242], [0.044, 10.46, 9.132], [1.134, 7.805, 10.49], [7.315, 9.086, 10.511], [10.41, 6.859, 5.258], [4.996, 8.373, 11.83], [3.802, 6.824, 6.435], [7.84, 2.193, 10.074], [9.294, 2.764, 6.324], [8.164, 4.538, 10.056], [5.089, 1.95, 6.052], [6.379, 7.833, 11.112], [2.746, 4.114, 9.669], [7.906, 3.385, 8.925], [1.562, 2.59, 11.554], [3.947, 0.714, 7.953], [5.441, 1.176, 12.475], [9.305, 6.053, 7.475], [10.44, 1.209, 10.119], [6.349, 5.993, 7.43], [2.135, 5.145, 12.138], [5.277, 2.477, 11.569], [7.565, 9.588, 8.924], [6.233, 4.165, 5.493], [0.732, 7.889, 12.059], [6.339, 5.727, 5.823], [6.504, 0.295, 8.698], [4.987, 0.662, 9.169], [1.691, 8.807, 13.024], [2.498, 0.951, 5.808], [7.126, 8.416, 7.905], [6.422, 2.822, 6.361], [9.533, 4.225, 5.598], [8.55, 8.361, 13.982], [5.844, 7.092, 9.75], [4.03, 3.46, 11.889], [4.361, 9.971, 10.034], [5.906, 7.376, 8.135], [0.626, 0.253, 17.11], [7.257, 0.166, 17.3], [10.232, 0.988, 15.509], [9.213, 6.916, 22.238], [5.802, 8.048, 18.468], [2.209, 8.17, 20.654], [3.947, 8.954, 18.933], [2.212, 0.196, 20.848], [3.962, 9.582, 21.137], [5.711, 8.171, 20.656], [0.45, 5.261, 17.223], [0.465, 5.766, 22.662], [3.961, 2.96, 22.609], [9.212, 5.444, 20.852], [0.462, 8.206, 22.61], [5.71, 2.92, 20.652], [7.458, 2.958, 22.608], [7.461, 8.209, 22.613], [3.963, 0.519, 22.662], [2.829, 7.768, 13.611], [3.969, 3.794, 18.802], [0.887, 9.116, 14.38], [3.962, 4.331, 21.137], [0.462, 9.581, 21.14], [10.627, 1.897, 18.09], [0.581, 4.277, 19.03], [0.462, 2.958, 22.607], [7.461, 0.519, 22.667], [2.212, 2.921, 20.652], [7.412, 9.412, 19.042], [5.491, 1.031, 17.938], [3.962, 5.769, 22.665], [5.332, 6.294, 17.702], [9.211, 8.171, 20.656], [5.714, 0.195, 20.848], [2.169, 7.423, 15.486], [2.071, 3.972, 16.882], [5.711, 5.445, 20.849], [10.712, 6.982, 18.284], [7.461, 9.581, 21.142], [9.145, 4.554, 16.784], [2.213, 6.916, 22.236], [5.975, 2.876, 18.448], [7.267, 6.37, 15.071], [9.403, 10.276, 14.093], [9.211, 0.194, 20.853], [5.896, 9.072, 16.844], [5.712, 1.666, 22.236], [1.969, 9.014, 16.802], [9.212, 1.667, 22.237], [5.711, 6.916, 22.238], [7.46, 5.77, 22.662], [2.473, 1.061, 17.606], [7.307, 5.404, 16.92], [8.134, 0.803, 12.972], [0.462, 0.519, 22.663], [2.213, 1.668, 22.236], [0.544, 9.467, 19.022], [0.686, 6.251, 15.451], [2.085, 8.115, 18.587], [7.46, 4.332, 21.137], [9.242, 9.682, 17.188], [0.463, 4.332, 21.137], [5.74, 3.976, 16.694], [7.793, 2.051, 17.661], [7.762, 7.053, 17.987], [9.222, 8.288, 18.57], [2.214, 5.446, 20.846], [1.968, 2.746, 18.507], [3.958, 8.21, 22.608], [9.211, 2.92, 20.654], [3.934, 5.006, 16.981], [6.741, 1.885, 14.24], [2.587, 6.517, 17.5], [6.998, 8.613, 15.258], [9.368, 2.465, 16.52], [4.162, 5.92, 13.002], [0.404, 5.625, 13.112], [2.662, 9.777, 12.105], [9.131, 3.043, 18.781], [3.619, 5.894, 15.223], [4.016, -0.02, 17.567], [7.002, 0.218, 11.721], [7.326, 4.329, 18.948], [7.545, 0.046, 15.345]]}, "run_times": ["melt and quench of 2 cells with the learned potential PET-MAD, 64 runs (157 atoms): 3,296 to 5,521 s each on 4 vCPUs (AMD EPYC, Intel Xeon).", "r²SCAN relaxation, 126 runs (157 atoms): 100 to 691 s each on 16 vCPUs (AMD EPYC, Intel Xeon).", "HSE06 single point, 4 runs (157 atoms): 333 to 671 s each on 16 vCPUs (AMD EPYC, Intel Xeon)."]}